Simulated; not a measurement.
{"formula": "Ti6Nb3Pd", "space_group": "P2_1/m", "property": "magnetic ground state among collinear orders", "method": {"name": "r²SCAN", "program": "dft", "known_error": "On metals with no moment on V to Ni or in an f shell in our tests, it told rightly whether a magnet has a net moment or is an antiferromagnet in 4 of 7, gave moments to 7 of 18 that have no magnetic order, and made weak magnets' moments several times too large. Its competing phases and elements may have used any of our builds. Put on one zero, their energies agreed within 0.13 meV per atom in nine of ten, but about one magnetic run in fifty ended in another state."}, "notes": ["The moments are spins alone, and a site's is that within a sphere whose radius is about 0.4 of its atom's shortest bond.", "A label such as Ti1 counts that element's sites, in the structure's order.", "r²SCAN can give a metal moments that are too large, or that the real one lacks, and can choose the wrong order."], "caution": "Some of these results are doubtful; see the notes after them.", "values": {"magnetic_order": "antiferromagnetic", "kind_of_order_is_decided_in_this_method": true, "net_moment_μB_per_formula_unit": 0.0, "site_moments_μB": {"Ti1": [0.74, -0.74], "Ti2": [0.42, -0.42], "Ti3": [0.48, -0.48], "Ti4": [0.63, -0.63], "Ti5": [0.44, -0.44], "Ti6": [0.7, -0.7], "Nb2": [0.07, -0.07]}, "list_of_orders": [{"order": "the ground state's order (spins opposed in none of the Ti3–Ti4 pairs at 2.78 Å, all of the Ti1–Ti3 pairs at 2.84 Å, all of the Ti3–Ti5 pairs at 2.92 Å, all of the Ti2–Ti3 pairs at 2.93 Å and all of the Ti1–Ti1 pairs at 3.12 Å)", "energy_meV_per_magnetic_atom": -6.6}, {"order": "spins opposed in none of the Ti3–Ti4 pairs at 2.78 Å, all of the Ti1–Ti3 pairs at 2.84 Å, all of the Ti3–Ti5 pairs at 2.92 Å and all of the Ti1–Ti1 pairs at 3.12 Å (0.3 to 0.6 μB on only 5/6 of the Ti)", "energy_meV_per_magnetic_atom": -2.8}, {"order": "spins opposed in all of the Ti1–Ti1 pairs at 3.12 Å (0.4 to 0.7 μB on only 5/6 of the Ti)", "energy_meV_per_magnetic_atom": -2.0}, {"order": "parallel spins (0.3 to 0.6 μB on only 2/3 of the Ti)", "energy_meV_per_magnetic_atom": 0}, {"order": "spins opposed in all of the Ti3–Ti4 pairs at 2.78 Å, all of the Ti1–Ti3 pairs at 2.84 Å, none of the Ti3–Ti5 pairs at 2.92 Å and all of the Ti1–Ti1 pairs at 3.12 Å (0.4 to 0.7 μB on only 3/4 of the Ti)", "energy_meV_per_magnetic_atom": 1.6}]}, "structure": {"cell": {"a": 7.99, "b": 4.537, "c": 9.799, "beta": 106.16}, "sites": [["Ti", "2e", 0.0477, 0.25, 0.4057], ["Ti", "2e", 0.25, 0.25, 0.9951], ["Ti", "2e", 0.3487, 0.25, 0.3073], ["Ti", "2e", 0.4422, 0.25, 0.616], ["Ti", "2e", 0.6542, 0.25, 0.1985], ["Ti", "2e", 0.8463, 0.25, 0.8089], ["Nb", "2e", 0.1446, 0.25, 0.7032], ["Nb", "2e", 0.735, 0.25, 0.5015], ["Nb", "2e", 0.9613, 0.25, 0.1047], ["Pd", "2e", 0.5493, 0.25, 0.905]], "relaxed_in": "r²SCAN", "starting_structure": "a calculated one from the Alexandria database"}, "ground_state": {"method": "r²SCAN", "program": "dft", "energy_above_hull_meV_per_atom": 53}, "notes_on_the_results": {"notes": ["By their coarse meshes of k-points, the list's energies can be several meV off.", "Spins are parallel out to 2.81 Å, and opposed in all of the Ti1–Ti3 pairs at 2.83 Å and in none of the Ti3–Ti4 pairs at 2.91 Å.", "This is the lowest state found from 48 collinear starts. The list's distances and energies, per Ti, are from rougher runs with fewer k-points, on the structure relaxed from parallel spins. With the two compared states relaxed and with the full k-points, this state lies 8.1 meV per Ti below parallel spins. The list leaves out further states, from −0.6 up."]}}